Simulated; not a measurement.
{"formula": "FeClF6", "space_group": "P2_1", "property": "electric field gradients and quadrupole couplings", "method": {"name": "r²SCAN+U+rVV10 (U = 2.5 eV on Fe)", "program": "dft", "known_error": "In our tests on 74 crystals, none a known magnet or with a U, 83 quadrupole couplings lay typically 10% from the measured ones, but small ones can be far off, and in four salts with nearly degenerate d orbitals Fe's Mössbauer splittings were mostly 1.6 to 3 times too large."}, "notes": ["The gradients are for atoms at rest. Vzz is the tensor's principal value of largest size. A coupling is the size of eQVzz/h, for the isotope's tabulated quadrupole moment Q (Stone, IAEA, INDC(NDS)-0833, 2021). A site's number counts its element's sites in the structure's order.", "The gradients are those of the magnetic state, whose order, uneven filling of the orbitals or slight distortion can give a site a gradient or an asymmetry that the structure's symmetry forbids. Where it makes a site's atoms differ, the largest is given. An NQR line leaves out the hyperfine field of that order, which would split it.", "The remaining notes are on the crystal's structure and ground state.", "In our tests on five chlorides and bromides, the gap in r²SCAN with a U was up to 1.5 eV too narrow. We have tested no fluoride, whose gap may be several eV too narrow.", "r²SCAN+U+rVV10 can choose the wrong magnetic order, or give one to a crystal that really has none."], "caution": "The crystal's structure or ground state is in some doubt; see the notes after the results.", "values": {"sites": {"Fe": {"Vzz_1e21_V_per_m2": -0.7, "asymmetry": 0.57}, "Cl": {"Vzz_1e21_V_per_m2": -75.8, "asymmetry": 0.12, "Vzz_axis": "at 90° to its shortest bond (to F)", "isotope": "35Cl", "quadrupole_coupling_size_MHz": 150, "highest_NQR_line_MHz": 75.0}, "F1": {"Vzz_1e21_V_per_m2": 14.6, "asymmetry": 0.33}, "F2": {"Vzz_1e21_V_per_m2": 34.8, "asymmetry": 0.15}, "F3": {"Vzz_1e21_V_per_m2": 10.6, "asymmetry": 0.27}, "F4": {"Vzz_1e21_V_per_m2": 34.6, "asymmetry": 0.16}, "F5": {"Vzz_1e21_V_per_m2": 12.0, "asymmetry": 0.59}, "F6": {"Vzz_1e21_V_per_m2": 10.7, "asymmetry": 0.28}}}, "structure": {"cell": {"a": 4.764, "b": 4.624, "c": 10.783, "beta": 106.25}, "sites": [["Fe", "2a", 0.208, 0, 0.4314], ["Cl", "2a", -0.0628, 0.4432, 0.1747], ["F", "2a", -0.0601, 0.7844, 0.2964], ["F", "2a", -0.0745, 0.1753, 0.0727], ["F", "2a", 0.1022, 0.7638, 0.56], ["F", "2a", 0.3466, 0.101, 0.9251], ["F", "2a", 0.2861, 0.2368, 0.2961], ["F", "2a", 0.475, 0.2375, 0.5607]], "relaxed_in": "r²SCAN+U+rVV10 (U = 2.5 eV on Fe)", "starting_structure": "a guess, made by putting other elements into another crystal's structure, and relaxing or resizing it with learned potentials"}, "ground_state": {"method": "r²SCAN+U+rVV10", "program": "dft", "energy_above_hull_meV_per_atom": 30, "magnetic_order": "antiferromagnetic"}, "notes_on_the_results": {"notes": ["Among the atoms of Cl, Vzz lies along 2 different directions.", "By Löwdin's projections, Cl's p orbital along the axis of Vzz holds 1.99 electrons, and the two across it 0.88 each on average. These counts move charge from anions to cations, so they compare only between sites with like neighbours, and to about 0.03 electron. In our tests such counts followed large changes of a gradient, but not always those of about 10%.", "The remaining notes are on the crystal's structure and ground state.", "The crystal's relaxation moved far from the starting structure."]}, "run_times": {"this_property": ["r²SCAN+U+rVV10 single point with electric field gradients (16 atoms, 168 k-points, spin-polarised): 1.7 min on 16 vCPUs (Intel Xeon).", "r²SCAN+U+rVV10 single point (16 atoms, 168 k-points, spin-polarised): 1.9 min on 16 vCPUs (Intel Xeon).", "Together these used 58 vCPU-minutes."]}}